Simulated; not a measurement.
{"material": "amorphous Ga₀.₈Sc₀.₂O₁.₀₉N₀.₂₇ on GaN", "family": "amorphous insulators on GaN and silicon carbide", "design": {"channel": "GaN", "host": "Ga", "guest": "Sc", "share": 0.2, "nitrogen": 0.2}, "what": "one cell of amorphous Ga₀.₈Sc₀.₂O₁.₀₉N₀.₂₇", "formula": "Ga42Sc10N14O57", "method": "Quenched from the melt with the learned potential PET-MAD, which also gave the vibrations, and relaxed with its cell in r²SCAN (our DFT code). The gap with vibrations is from one snapshot, so its difference from the gap at rest is noisy. A gap is at Γ. It passes over one filled level for every 20 anions, and up to as many empty ones that are spread over fewer than ten atoms. The optical permittivity is from r²SCAN in VASP.", "check_against_measurements": {"summary": "Barriers for holes were compared with 18 photoemission values from three groups, mostly of simple oxides on GaN. A change of insulator within one group's values was 0.63 eV off, against 1.03 eV for predicting no change, but among the metal oxides alone it was hardly better than predicting no change. Barriers for electrons failed the same check (1.6 eV off, no better than no change), and oxynitrides, the interface's own dipole and the other properties are unchecked.", "properties": {"barrier for holes": {"bar": "missed, with an error in a change of 0.63 eV, where 0.5 was allowed and predicting no change gives 1.03", "least_change_taken_as_resolved": "0.65 eV"}}, "failed": {"barrier for electrons": "an error in a change of 1.63 eV, against a bar of 0.50 and 1.60 for predicting no change"}}, "known_limit": "Against 12 measured cases on GaN and SiC, ten of this method's conduction edges were within about 0.8 eV, as often high as low. MgO's was about 3 eV too low, and that of an oxide of Al and Ti 1.5 eV too high. So a change in the barrier for electrons between insulators was no better than predicting none.", "caveats": ["By our own rule, a cell is partly crystallised if its cations' strongest Bragg peak is over half a perfect crystal's. Glassy ones have 0.15 to 0.4 of it, and some lie between.", "The hybrid's gaps of these glasses can miss those of real films by about 2 eV either way. Silica's is 9.9 eV against a measured 8.9 (Afanas'ev and Stesmans, 2000), and MgO's barriers on GaN are 2.3 eV for holes and 0.1 for electrons, against a measured 1.2 and 2.8 (Supardan and colleagues, 2019)."], "quench_ps": 14.7, "partly_crystallised": false, "density_g_cm3": 4.869, "optical_permittivity_zz": 4.028, "gap_ev": {"r2scan": 2.763, "hse06": 3.811, "dielectric_dependent_pbe0": 4.525, "dielectric_dependent_pbe0_with_vibrations": 4.203}, "cations": {"Ga": {"anions_around": 4.19, "median_bond_angstrom": 1.896}, "Sc": {"anions_around": 5.8, "median_bond_angstrom": 2.132}}, "largest_force_left_ev_angstrom": 0.019, "structure_from_learned_potential": {"lattice_angstrom": [[11.53, 0.0, 0.0], [0.0, 11.53, 0.0], [0.0, 0.0, 11.53]], "sites_fractional": [["O", 0.5141, 0.0399, 0.2325], ["Sc", 0.8775, 0.3774, 0.8284], ["O", 0.259, 0.9033, 0.3214], ["Ga", 0.0239, 0.5567, 0.7107], ["Sc", 0.9355, 0.7322, 0.4795], ["Ga", 0.2994, 0.7617, 0.2708], ["Ga", 0.8571, 0.0892, 0.8054], ["O", 0.8126, 0.7021, 0.0855], ["N", 0.3251, 0.2515, 0.6135], ["O", 0.5164, 0.4559, 0.3136], ["Ga", 0.4564, 0.8423, 0.4943], ["Ga", 0.3668, 0.0319, 0.3146], ["Sc", 0.66, 0.307, 0.0594], ["Ga", 0.045, 0.6137, 0.2588], ["O", 0.4615, 0.2164, 0.8213], ["O", 0.8331, 0.3018, 0.9823], ["Ga", 0.466, 0.6099, 0.6325], ["O", 0.5656, 0.5958, 0.5026], ["Ga", 0.2257, 0.673, 0.5558], ["O", 0.5727, 0.8576, 0.8467], ["O", 0.6778, 0.2583, 0.2555], ["Ga", 0.8257, 0.8019, 0.2088], ["Ga", 0.3818, 0.0805, 0.8352], ["Sc", 0.6737, 0.8282, 0.7006], ["Ga", 0.4706, 0.7396, 0.8902], ["Ga", 0.7478, 0.9346, 0.4667], ["Ga", 0.5375, 0.6161, 0.352], ["Sc", 0.6013, 0.5239, 0.8268], ["O", 0.9828, 0.5481, 0.125], ["O", 0.5287, 0.4424, 0.6693], ["O", 0.2982, 0.544, 0.4965], ["O", 0.9333, 0.2789, 0.4534], ["Ga", 0.7339, 0.2096, 0.5887], ["O", 0.6441, 0.6474, 0.2397], ["O", 0.0736, 0.3375, 0.8217], ["N", 0.2088, 0.6238, 0.2519], ["O", 0.9403, 0.9909, 0.7007], ["Ga", 0.5592, 0.1028, 0.4803], ["O", 0.2252, 0.1309, 0.8391], ["O", 0.6378, 0.1328, 0.0447], ["N", 0.102, 0.2513, 0.0658], ["O", 0.9449, 0.8998, 0.1587], ["Ga", 0.2746, 0.6009, 0.1016], ["Ga", 0.4307, 0.3249, 0.9382], ["Ga", 0.8335, 0.2549, 0.3182], ["Ga", 0.6084, 0.3404, 0.3749], ["O", 0.984, 0.4299, 0.6183], ["Ga", 0.9967, 0.9241, 0.0116], ["O", 0.1007, 0.1797, 0.6493], ["O", 0.3068, 0.1015, 0.1753], ["O", 0.134, 0.8858, 0.756], ["O", 0.6103, 0.864, 0.538], ["O", 0.5797, 0.1783, 0.6267], ["O", 0.3115, 0.7637, 0.1054], ["Ga", 0.3154, 0.0794, 0.5589], ["O", 0.3634, 0.9943, 0.7049], ["Ga", 0.932, 0.8311, 0.7159], ["Ga", 0.6195, 0.0063, 0.9376], ["Ga", 0.9307, 0.1994, 0.0616], ["O", 0.1832, 0.9843, 0.5505], ["O", 0.1206, 0.7554, 0.4656], ["O", 0.2717, 0.1465, 0.4014], ["N", 0.2759, 0.3598, 0.308], ["O", 0.8369, 0.5765, 0.4994], ["O", 0.7059, 0.3563, 0.5034], ["Ga", 0.5747, 0.5816, 0.1042], ["O", 0.8154, 0.7984, 0.8178], ["O", 0.9823, 0.6972, 0.6496], ["O", 0.156, 0.9733, 0.0257], ["N", 0.4577, 0.2861, 0.0945], ["O", 0.9619, 0.9101, 0.4029], ["O", 0.4219, 0.5895, 0.7962], ["Ga", 0.4072, 0.3876, 0.2099], ["O", 0.6899, 0.4691, 0.1087], ["N", 0.1845, 0.5475, 0.975], ["O", 0.9614, 0.5434, 0.8591], ["Ga", 0.2086, 0.2705, 0.7434], ["Ga", 0.2671, 0.6034, 0.8381], ["O", 0.417, 0.5317, 0.1255], ["O", 0.0923, 0.0647, 0.3082], ["Ga", 0.9476, 0.0142, 0.2754], ["O", 0.713, 0.0245, 0.8094], ["O", 0.8506, 0.4184, 0.3025], ["N", 0.8682, 0.1396, 0.2056], ["O", 0.7542, 0.4725, 0.7558], ["Sc", 0.1836, 0.1949, 0.2431], ["Ga", 0.3347, 0.2881, 0.4475], ["Ga", 0.2895, 0.8498, 0.7235], ["O", 0.5773, 0.387, 0.9225], ["Ga", 0.0264, 0.6154, 0.986], ["Ga", 0.096, 0.021, 0.681], ["Ga", 0.1501, 0.3778, 0.9613], ["Ga", 0.2213, 0.5006, 0.3667], ["N", 0.5855, 0.6549, 0.9642], ["O", 0.9077, 0.6895, 0.301], ["N", 0.4322, 0.0023, 0.4665], ["Ga", 0.4535, 0.1223, 0.1045], ["Ga", 0.9732, 0.2646, 0.611], ["O", 0.4507, 0.026, 0.968], ["N", 0.3647, 0.7542, 0.6054], ["Ga", 0.2215, 0.8341, 0.9888], ["N", 0.7246, 0.0977, 0.4594], ["N", 0.8462, 0.2279, 0.7089], ["O", 0.6173, 0.6621, 0.7018], ["Sc", 0.7011, 0.5176, 0.5909], ["O", 0.7478, 0.9055, 0.3025], ["Ga", 0.9238, 0.4481, 0.4504], ["Sc", 0.8094, 0.5508, 0.1956], ["O", 0.695, 0.9195, 0.0594], ["O", 0.29, 0.3641, 0.8709], ["Sc", 0.6861, 0.0487, 0.196], ["Ga", 0.4769, 0.2907, 0.6749], ["O", 0.1811, 0.5951, 0.703], ["O", 0.0608, 0.7741, 0.9796], ["Ga", 0.1254, 0.1208, 0.963], ["Ga", 0.1252, 0.9268, 0.4122], ["Sc", 0.7195, 0.7773, 0.9629], ["O", 0.8216, 0.8351, 0.5749], ["N", 0.3111, 0.7713, 0.8695], ["O", 0.4367, 0.7439, 0.3546], ["O", 0.0588, 0.5157, 0.3899], ["O", 0.49, 0.2427, 0.4182], ["N", 0.9582, 0.073, 0.9427]]}, "structure_after_r2scan": {"lattice_angstrom": [[11.679, -0.106, -0.066], [-0.106, 11.463, 0.013], [-0.066, 0.013, 11.428]], "sites_fractional": [["O", 0.515, 0.0406, 0.2348], ["Sc", 0.8763, 0.378, 0.8261], ["O", 0.2598, 0.9022, 0.324], ["Ga", 0.0236, 0.5599, 0.7093], ["Sc", 0.9366, 0.7354, 0.4786], ["Ga", 0.2984, 0.7628, 0.2683], ["Ga", 0.859, 0.0861, 0.8064], ["O", 0.8114, 0.7029, 0.0847], ["N", 0.3263, 0.2508, 0.6136], ["O", 0.5207, 0.458, 0.3106], ["Ga", 0.4535, 0.8426, 0.4915], ["Ga", 0.3665, 0.0325, 0.3143], ["Sc", 0.6629, 0.3072, 0.059], ["Ga", 0.046, 0.613, 0.2597], ["O", 0.4608, 0.2177, 0.8236], ["O", 0.835, 0.3031, 0.9835], ["Ga", 0.4632, 0.6074, 0.6294], ["O", 0.5645, 0.5967, 0.5015], ["Ga", 0.226, 0.673, 0.5544], ["O", 0.568, 0.8579, 0.8475], ["O", 0.6784, 0.2582, 0.2539], ["Ga", 0.8253, 0.801, 0.2102], ["Ga", 0.3793, 0.0816, 0.8379], ["Sc", 0.6654, 0.8296, 0.7016], ["Ga", 0.4689, 0.7355, 0.8918], ["Ga", 0.7408, 0.9348, 0.4665], ["Ga", 0.5387, 0.6203, 0.3501], ["Sc", 0.6007, 0.5233, 0.8245], ["O", 0.9817, 0.5489, 0.1241], ["O", 0.528, 0.4423, 0.6669], ["O", 0.2983, 0.5435, 0.4977], ["O", 0.9306, 0.2773, 0.4555], ["Ga", 0.734, 0.2111, 0.5893], ["O", 0.6468, 0.6525, 0.2405], ["O", 0.0765, 0.3374, 0.8194], ["N", 0.208, 0.6228, 0.2514], ["O", 0.9458, 0.9846, 0.7076], ["Ga", 0.5574, 0.1044, 0.4806], ["O", 0.2276, 0.1344, 0.842], ["O", 0.6369, 0.1324, 0.0439], ["N", 0.1028, 0.2511, 0.0664], ["O", 0.9433, 0.8998, 0.1599], ["Ga", 0.2736, 0.6031, 0.1003], ["Ga", 0.4319, 0.3276, 0.9391], ["Ga", 0.8322, 0.2549, 0.3185], ["Ga", 0.6097, 0.3411, 0.3721], ["O", 0.981, 0.4301, 0.6198], ["Ga", 0.9994, 0.9227, 0.0139], ["O", 0.1004, 0.1775, 0.6497], ["O", 0.3094, 0.1027, 0.1745], ["O", 0.1539, 0.8969, 0.7712], ["O", 0.6062, 0.8635, 0.536], ["O", 0.5811, 0.18, 0.6284], ["O", 0.3058, 0.7671, 0.103], ["Ga", 0.3153, 0.0782, 0.5596], ["O", 0.3709, 0.9969, 0.705], ["Ga", 0.9138, 0.8278, 0.7129], ["Ga", 0.6169, 0.0056, 0.9364], ["Ga", 0.932, 0.1994, 0.0627], ["O", 0.1835, 0.9809, 0.5529], ["O", 0.1195, 0.752, 0.4633], ["O", 0.2722, 0.1454, 0.4013], ["N", 0.2787, 0.3603, 0.3067], ["O", 0.8391, 0.5775, 0.5], ["O", 0.7063, 0.3581, 0.5029], ["Ga", 0.5741, 0.5815, 0.1072], ["O", 0.8043, 0.7909, 0.8163], ["O", 0.9841, 0.7036, 0.6517], ["O", 0.1565, 0.9734, 0.0274], ["N", 0.4608, 0.2869, 0.0959], ["O", 0.9646, 0.9112, 0.4064], ["O", 0.4204, 0.5863, 0.7939], ["Ga", 0.4086, 0.3891, 0.2092], ["O", 0.6874, 0.4704, 0.1114], ["N", 0.1834, 0.5473, 0.9736], ["O", 0.9612, 0.543, 0.8569], ["Ga", 0.2106, 0.2713, 0.7422], ["Ga", 0.2676, 0.6004, 0.8361], ["O", 0.415, 0.5346, 0.1246], ["O", 0.0946, 0.0619, 0.3032], ["Ga", 0.9477, 0.0153, 0.2773], ["O", 0.7156, 0.0194, 0.8105], ["O", 0.8499, 0.4192, 0.3031], ["N", 0.8678, 0.1394, 0.2072], ["O", 0.7522, 0.4704, 0.7546], ["Sc", 0.1866, 0.1941, 0.2408], ["Ga", 0.3373, 0.2878, 0.4467], ["Ga", 0.2979, 0.8507, 0.7241], ["O", 0.579, 0.3866, 0.9224], ["Ga", 0.0292, 0.6139, 0.9846], ["Ga", 0.0995, 0.0175, 0.6851], ["Ga", 0.1519, 0.3773, 0.9602], ["Ga", 0.2209, 0.4989, 0.3659], ["N", 0.5837, 0.653, 0.9649], ["O", 0.9102, 0.6892, 0.3008], ["N", 0.4306, 0.0033, 0.4671], ["Ga", 0.4553, 0.1225, 0.1054], ["Ga", 0.9745, 0.2626, 0.6134], ["O", 0.4504, 0.0249, 0.9692], ["N", 0.3652, 0.754, 0.6039], ["Ga", 0.219, 0.8365, 0.9789], ["N", 0.7203, 0.0983, 0.4597], ["N", 0.8481, 0.2251, 0.7098], ["O", 0.6147, 0.6621, 0.7017], ["Sc", 0.7006, 0.5203, 0.5893], ["O", 0.7496, 0.9052, 0.3029], ["Ga", 0.9238, 0.4482, 0.4523], ["Sc", 0.8115, 0.5508, 0.1936], ["O", 0.6909, 0.9198, 0.0616], ["O", 0.2918, 0.3667, 0.8726], ["Sc", 0.685, 0.048, 0.1973], ["Ga", 0.4776, 0.2892, 0.6756], ["O", 0.1792, 0.5956, 0.7005], ["O", 0.0601, 0.774, 0.9772], ["Ga", 0.1253, 0.1203, 0.9628], ["Ga", 0.1264, 0.9265, 0.4107], ["Sc", 0.7156, 0.778, 0.9651], ["O", 0.8157, 0.834, 0.5727], ["N", 0.3134, 0.7667, 0.8695], ["O", 0.4367, 0.7448, 0.3506], ["O", 0.0597, 0.5102, 0.3882], ["O", 0.4903, 0.2447, 0.4173], ["N", 0.9595, 0.0726, 0.9449]]}, "run_times": ["r²SCAN and HSE06 on the channel's crystal in our DFT code (4 atoms): 11 s on 16 vCPUs (Intel Xeon).", "melt, quench and vibrations of the glass with PET-MAD, 6 runs (123 atoms): 2,432 to 2,554 s each on 4 vCPUs (AMD EPYC).", "r²SCAN relaxation of the glass in our DFT code, 6 runs (123 atoms): 121 to 533 s each on 16 vCPUs (AMD EPYC, Intel Xeon).", "levels of the glass in our DFT code, once with HSE06 and twice with dielectric-dependent PBE0, 6 runs (123 atoms): 465 to 998 s each on 16 vCPUs (AMD EPYC, Intel Xeon).", "melt and quench of the insulator on the channel with PET-MAD, 10 runs (306 atoms): 738 to 1,969 s each on 16 vCPUs (AMD EPYC, Intel Xeon).", "r²SCAN relaxation of the stack in our DFT code, 10 runs (396 atoms): 461 to 1,216 s each on 16 vCPUs (AMD EPYC, Intel Xeon)."]}